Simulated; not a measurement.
{"material": "amorphous Nb₆₁La₁₇Ti₁₂Si₁₀ oxide", "nominal_atomic_percent": {"La": 5.28, "Nb": 18.94, "O": 68.94, "Si": 3.11, "Ti": 3.73}, "how_its_cells_were_made": "The learned potential PET-MAD-S 1.6 cooled 6 melts of about 99 atoms (starting temperature 3100 to 3800 K) at 69 to 84 K/ps, with its pressure corrected to DFT's, to 45% of their starting temperature, and then to 300 K in a few ps. VASP, in r²SCAN+rVV10 without spin, then relaxed each glass's atoms and volume at 0 K. Springs kept the hot anions from pairing. So fast a quench leaves more disorder than a real glass has, and the composition may really crystallise or unmix.", "cell": "Number 2 of 6. One cell's values scatter about the glass's.", "atoms_in_the_cell": {"La": 5, "Nb": 19, "O": 69, "Si": 3, "Ti": 4}, "structure": {"method": "A learned potential's quench, last relaxed in r²SCAN+rVV10 by our DFT code.", "cubic_cell_side_angstrom": 11.164, "positions_angstrom": {"La": [[11.07, 4.28, 4.42], [7.14, 9.77, 7.42], [7.69, 4.47, 1.76], [2.41, 7.04, 3.38], [5.49, 4.32, 5.94]], "Nb": [[4.48, 7.71, 6.29], [1.81, 1.99, 0.93], [3.15, 1.98, 4.46], [5.05, 9.89, 3.53], [8.99, 5.79, 7.27], [6.6, 1.43, 4.34], [1.72, 0.03, 9.17], [4.65, 9.19, 9.71], [8.21, 9.34, 2.65], [11.11, 4.83, 10.8], [8.68, 2.59, 9.99], [10.69, 2.45, 7.48], [0.77, 9.93, 2.45], [7.1, 11.03, 0.37], [9.86, 0.01, 5.27], [9.68, 1.71, 2.41], [4.88, 2.4, 1.78], [7.8, 7.46, 10.45], [10.61, 8.11, 9.29]], "O": [[2.25, 10.6, 7.42], [9.74, 7.88, 11.04], [3.16, 10.23, 10.08], [6.65, 7.99, 9.18], [4.95, 2.9, 4.05], [8.62, 7.29, 2.76], [4.7, 0.63, 3.29], [6.9, 5.48, 4.09], [0.16, 6.16, 2.87], [3.89, 9.08, 2.49], [6.75, 6.29, 0.31], [8.87, 2.38, 8.08], [9.09, 8.93, 8.69], [8.88, 6.87, 5.72], [6.52, 8.43, 3.47], [10.58, 1.86, 5.68], [4.55, 6.4, 7.78], [0.3, 2.29, 2.33], [3.02, 2.45, 2.53], [10.08, 9.13, 2.12], [3.74, 6.14, 1.77], [8.75, 9.66, 4.39], [9.83, 5.48, 0.85], [2.88, 1.54, 8.78], [6.87, 2.48, 5.76], [8.52, 1.08, 4.03], [4.68, 9.11, 7.83], [10.75, 0.09, 3.33], [4.56, 7.79, 10.88], [6.07, 10.38, 9.88], [9.23, 3.38, 3.22], [6.24, 10.92, 5.17], [1.3, 3.88, 0.45], [8.78, 11.14, 6.71], [2.3, 8.04, 6.55], [7.41, 3.73, 10.37], [7.38, 5.04, 7.19], [1.95, 3.29, 4.66], [4.14, 6.34, 5.1], [3.78, 2.21, 6.33], [7.53, 9.04, 0.5], [10.46, 3.61, 9.5], [10.16, 4.42, 6.74], [3.52, 2.16, 0.25], [6.64, 10.54, 2.36], [4.01, 9.25, 5.14], [5.69, 1.02, 0.62], [3.85, 3.96, 8.01], [8.96, 6.33, 9.15], [2.03, 5.86, 7.99], [6.35, 7.82, 5.99], [6.79, 2.32, 2.48], [1.38, 3.13, 7.39], [1.82, 0.07, 1.72], [5.3, 4.11, 1.18], [0.12, 0.91, 8.27], [0.64, 9.49, 9.44], [8.1, 0.78, 10.22], [1.11, 6.05, 5.42], [11.04, 7.18, 7.55], [8.75, 0.09, 1.52], [9.34, 2.59, 0.7], [1.47, 9.15, 3.96], [0.98, 1.07, 10.68], [3.63, 5.39, 10.15], [2.34, 0.34, 4.83], [1.0, 8.2, 1.52], [0.52, 6.41, 10.15], [0.12, 10.13, 5.89]], "Si": [[2.91, 2.65, 7.63], [1.3, 6.75, 6.84], [3.48, 5.45, 8.56]], "Ti": [[4.69, 5.97, 0.37], [1.97, 9.94, 5.79], [10.48, 7.26, 1.73], [7.51, 7.06, 4.43]]}}, "density": {"method": "The volume that VASP's r²SCAN+rVV10 gave after the learned potential's quench.", "known_error": "It was 4% from the measured density (root mean square) in 45 oxide glasses and dense films.", "g_per_cm3": 4.58}, "thermal_conductivity": {"method": "Calculated by the harmonic theory of Allen and Feldman, in r²SCAN+rVV10 without spin, by our plane-wave PAW DFT code. That relaxed the cell's atoms again at its volume, to 0.003 eV/Å, and found its force constants by perturbation theory, at 500 eV and Γ. They were interpolated to 4×4×4 wavevectors, with the long-ranged forces of the Born charges. A mode's diffusivity sums its couplings to the others by the heat flux, and we gave that sum's delta function a Gaussian's standard deviation of 1.1 meV, which is four spacings of the lower half of the modes. The modes have Bose–Einstein statistics, and the structure is frozen at every temperature. Anharmonicity, the long free paths of sound waves, any electrons' heat and a film's interfaces are left out.", "known_error": "It usually reads low, and it failed its check on films. For about 55 bulk oxide glasses at room temperature, it gave a median 0.8 of the measured value, and 0.65 to 1.1 for eight in ten. About a quarter of those were measured as diffusivities, which we multiplied by our own heat capacities. For 19 oxide and nitride films the median was 0.8 too, but that range was 0.5 to 1.6, and it predicted the changes between one laboratory's films no better than assuming none. In–Zn and In–Ga–Zn oxides read 0.45 to 0.75, and no oxide of Hf or Zr could be checked. Other temperatures are nearly unchecked, and the cold values can be much lower still, as Si₃N₄'s was at 100 K.", "at_300_k_w_per_m_k": 0.756, "along_x_y_and_z_at_300_k_w_per_m_k": [0.781, 0.794, 0.692], "by_temperature_w_per_m_k": {"100 K": 0.383, "150 K": 0.528, "200 K": 0.63, "250 K": 0.703, "300 K": 0.756, "400 K": 0.824, "500 K": 0.863, "600 K": 0.887}}, "dielectric_response": {"method": "Perturbation theory in r²SCAN+rVV10 by our DFT code, on a shifted 2×2×2 mesh, with the ions' part from the harmonic modes at Γ. One soft mode can dominate that part in a cell.", "known_error": "These weren't themselves checked against measurements. In 356 oxide cells both constants were a median 2% above those of a method in VASP, whose static constant erred by about 25% against measured oxides. That one was 1.6 to 1.8 times too high for five of nine films with much La or Zr, and only 0.4 to 0.6 of the four highest measured constants, those of Nb₂O₅, SrTa₂O₆, LaLuO₃ and a bismuth borate.", "electronic_dielectric_constant": 4.4, "static_dielectric_constant": 22.1, "mean_born_charges_e": {"La": 4.59, "Nb": 5.89, "O": -2.42, "Si": 3.84, "Ti": 5.14}}, "run_times": ["r²SCAN+rVV10 relaxation, perturbation theory with a field and Allen–Feldman sums in our DFT code (100 atoms): 619 s on 16 vCPUs (AMD EPYC)."]}